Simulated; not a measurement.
{"formula": "SrCaSn", "space_group": "P6_3/mmc", "property": "band gap", "method": {"name": "HSE06, without phonons or spin–orbit coupling, but for the values that name the coupling", "program": "dft", "known_error": "In our tests HSE06 closed several narrow gaps, of up to 0.3 eV, and an optical one of 0.75 eV. A zero can also be false where the real crystal has a lower symmetry."}, "values": {"band_gap_eV": 0.0, "band_gap_with_spin_orbit_eV": 0.0}, "structure": {"cell": {"a": 5.464, "c": 7.738}, "sites": [["Sr", "2a", 0, 0, 0], ["Ca", "2c", "1/3", "2/3", 0.25], ["Sn", "2d", "1/3", "2/3", 0.75]], "relaxed_in": "r²SCAN", "starting_structure": "a calculated one from the Open Quantum Materials Database"}, "ground_state": {"method": "r²SCAN", "program": "dft", "energy_above_hull_meV_per_atom": 66, "band_gap_eV": 0.0, "band_gap_with_spin_orbit_eV": 0.0, "magnetic_order": "none"}, "notes_on_the_results": {"notes": ["When HSE06 is made self-consistent with spin–orbit coupling, any gap is still under 0.05 eV.", "The remaining notes are on the crystal's structure and ground state.", "The crystal lies 66 meV per atom above another structure of this formula, a measured one (COD 1528699) in space group Pnma."]}, "run_times": {"this_property": ["HSE06 single point with band energies (6 atoms, 100 k-points, bands at 2 k-points): 29 s on 16 vCPUs (Intel Xeon).", "HSE06+SOC single point with band energies (6 atoms, 100 k-points, bands at 2 k-points): 3.8 min on 16 vCPUs (Intel Xeon).", "Together these used 69 vCPU-minutes."]}}